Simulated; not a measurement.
{"formula": "CaV2O6", "space_group": "C2/m", "property": "infrared spectrum", "method": {"name": "r²SCAN, from the harmonic vibrations at Γ and the Born charges", "program": "dft", "known_error": "In our tests of r²SCAN on 200 measured infrared and Raman lines of 41 crystals, half of the frequencies were within 1.6% and nine in ten within 7%, soft ones worst, but no intensity was compared with a measurement."}, "notes": ["By symmetry, the optical modes are 8Ag + 4Bg, seen in Raman spectra alone; and 4Au + 8Bu, seen in infrared spectra alone.", "Only a few kinds of bond are examined in naming a mode's motion, so it may also stretch others.", "The lines are at their harmonic, transverse frequencies. Stability away from Γ wasn't calculated. Intensities are areas, averaged over directions and for a mole of the formula as it's written. A relative one has the largest as 100, and is null where symmetry forbids the line. Brackets give the direction of the field that is absorbed. Only the main shares of the kinetic energy are given.", "The remaining notes are on the crystal's structure and ground state.", "A crystal with this formula and space group has been made, but this one began from another, predicted structure, and needn't have the same arrangement of atoms.", "In our tests on thirteen oxides of pentavalent V, the gap in r²SCAN was from 13% narrower than the measured one to 30% wider, and more often wider."], "structure": {"cell": {"a": 10.111, "b": 3.636, "c": 7.131, "beta": 103.51}, "sites": [["Ca", "2a", 0, 0, 0], ["V", "4i", 0.2362, 0, 0.6712], ["O", "4i", 0.0901, 0, 0.7282], ["O", "4i", 0.246, 0, 0.3964], ["O", "4i", 0.36, 0, 0.874]], "relaxed_in": "r²SCAN", "starting_structure": "a calculated one from the Alexandria database"}, "values": {"infrared_active_lines": 12, "strongest_line_cm-1": 487, "its_intensity_km_per_mol": 2345, "total_intensity_km_per_mol": 9037, "highest_polar_longitudinal_frequency_cm-1": 1051, "lines": [{"frequency_cm-1": 113, "symmetry": "Ag", "relative_intensity": null, "raman_active": true, "kinetic_energy": "O 64%, V 36%"}, {"frequency_cm-1": 124, "symmetry": "Bu (⊥ b)", "relative_intensity": 2, "raman_active": false, "kinetic_energy": "O 81%, Ca 16%"}, {"frequency_cm-1": 157, "symmetry": "Ag", "relative_intensity": null, "raman_active": true, "kinetic_energy": "O 97%"}, {"frequency_cm-1": 158, "symmetry": "Au (∥ b)", "relative_intensity": 0, "raman_active": false, "kinetic_energy": "Ca 61%, V 22%, O 17%"}, {"frequency_cm-1": 162, "symmetry": "Bg", "relative_intensity": null, "raman_active": true, "kinetic_energy": "V 73%, O 27%"}, {"frequency_cm-1": 202, "symmetry": "Bu (⊥ b)", "relative_intensity": 15, "raman_active": false, "kinetic_energy": "Ca 78%, O 17%"}, {"frequency_cm-1": 246, "symmetry": "Au (∥ b)", "relative_intensity": 21, "raman_active": false, "kinetic_energy": "O 79%, V 21%"}, {"frequency_cm-1": 246, "symmetry": "Bg", "relative_intensity": null, "raman_active": true, "kinetic_energy": "O 76%, V 24%"}, {"frequency_cm-1": 251, "symmetry": "Bu (⊥ b)", "relative_intensity": 13, "raman_active": false, "kinetic_energy": "Ca 60%, O 32%"}, {"frequency_cm-1": 253, "symmetry": "Ag", "relative_intensity": null, "raman_active": true, "kinetic_energy": "O 61%, V 39%"}, {"frequency_cm-1": 318, "symmetry": "Ag", "relative_intensity": null, "raman_active": true, "kinetic_energy": "O 70%, V 30%"}, {"frequency_cm-1": 339, "symmetry": "Bg", "relative_intensity": null, "raman_active": true, "kinetic_energy": "O 99%"}, {"frequency_cm-1": 340, "symmetry": "Au (∥ b)", "relative_intensity": 72, "raman_active": false, "kinetic_energy": "O 73%, Ca 21%"}, {"frequency_cm-1": 361, "symmetry": "Bu (⊥ b)", "relative_intensity": 4, "raman_active": false, "kinetic_energy": "O 88%"}, {"frequency_cm-1": 392, "symmetry": "Bu (⊥ b)", "relative_intensity": 0, "raman_active": false, "kinetic_energy": "O 80%, V 18%"}, {"frequency_cm-1": 438, "symmetry": "Ag", "relative_intensity": null, "raman_active": true, "kinetic_energy": "O 59%, V 41%"}, {"frequency_cm-1": 487, "symmetry": "Au (∥ b)", "relative_intensity": 100, "raman_active": false, "kinetic_energy": "O 91%", "motion": "stretches V–O"}, {"frequency_cm-1": 553, "symmetry": "Ag", "relative_intensity": null, "raman_active": true, "kinetic_energy": "O 100%"}, {"frequency_cm-1": 604, "symmetry": "Bu (⊥ b)", "relative_intensity": 23, "raman_active": false, "kinetic_energy": "O 69%, V 29%"}, {"frequency_cm-1": 729, "symmetry": "Bg", "relative_intensity": null, "raman_active": true, "kinetic_energy": "O 98%", "motion": "stretches V–O"}, {"frequency_cm-1": 840, "symmetry": "Bu (⊥ b)", "relative_intensity": 75, "raman_active": false, "kinetic_energy": "O 77%, V 23%", "motion": "stretches V–O"}, {"frequency_cm-1": 894, "symmetry": "Ag", "relative_intensity": null, "raman_active": true, "kinetic_energy": "O 70%, V 30%", "motion": "stretches V–O"}, {"frequency_cm-1": 960, "symmetry": "Bu (⊥ b)", "relative_intensity": 60, "raman_active": false, "kinetic_energy": "O 76%, V 24%", "motion": "stretches V–O"}, {"frequency_cm-1": 1001, "symmetry": "Ag", "relative_intensity": null, "raman_active": true, "kinetic_energy": "O 79%, V 21%", "motion": "stretches V–O"}]}, "ground_state": {"method": "r²SCAN", "program": "dft", "energy_above_hull_meV_per_atom": 0, "magnetic_order": "none"}, "notes_on_the_results": {"notes": ["The Born charges, as means over directions and each element's atoms, are 2.91 for Ca, 4.25 for V and −1.90 for O. A line's dipole needn't follow from the mean Born charges, since their principal values run from 3.25 to 5.83 for V and from −4.73 to −0.45 for O."]}, "run_times": {"this_property": ["r²SCAN DFPT Γ-point phonons, permittivity and Born charges with their ground state (9 atoms, 100 k-points, further k-points of its own for the field's response): 17 s on 16 vCPUs (AMD EPYC)."]}}